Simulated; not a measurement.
{"formula": "SnB4O7", "space_group": "Pmn2_1", "property": "infrared spectrum", "method": {"name": "r²SCAN, from the harmonic vibrations at Γ and the Born charges", "program": "dft", "known_error": "In our tests of r²SCAN on 200 measured infrared and Raman lines of 41 crystals, half of the frequencies were within 1.6% and nine in ten within 7%, soft ones worst, but no intensity was compared with a measurement."}, "notes": ["By symmetry, the optical modes are 17A2, seen in Raman spectra alone; and 18A1 + 16B1 + 18B2, seen in both Raman and infrared spectra.", "Only a few kinds of bond are examined in naming a mode's motion, so it may also stretch others.", "The lines are at their harmonic, transverse frequencies. Stability away from Γ wasn't calculated. Intensities are areas, averaged over directions and for a mole of the formula as it's written. A relative one has the largest as 100, and is null where symmetry forbids the line. Brackets give the direction of the field that is absorbed. Only the main shares of the kinetic energy are given.", "The values leave out spin–orbit coupling.", "The remaining notes are on the crystal's structure and ground state.", "The measured crystal that matches it was made under high pressure, and may be only metastable at normal pressure.", "The gap in r²SCAN is typically 20 to 30% too narrow, by our tests."], "caution": "Some of these results are doubtful; see the notes after them.", "structure": {"cell": {"a": 10.872, "b": 4.451, "c": 4.237}, "sites": [["Sn", "2a", 0, 0.1705, 0], ["B", "4b", 0.1227, 0.6721, 0.445], ["B", "4b", 0.2489, 0.8238, 0.9143], ["O", "2a", 0, 0.768, 0.3361], ["O", "4b", 0.1382, 0.7273, 0.7744], ["O", "4b", 0.143, 0.3591, 0.3645], ["O", "4b", 0.2189, 0.8713, 0.2684]], "relaxed_in": "r²SCAN", "starting_structure": "a measured one from the Crystallography Open Database"}, "values": {"infrared_active_lines": 52, "strongest_line_cm-1": 720, "its_intensity_km_per_mol": 1800, "total_intensity_km_per_mol": 13650, "highest_polar_longitudinal_frequency_cm-1": 1335, "lines": [{"frequency_cm-1": 54, "symmetry": "A1 (∥ c)", "relative_intensity": 2, "raman_active": true, "kinetic_energy": "Sn 96%"}, {"frequency_cm-1": 72, "symmetry": "B2 (∥ b)", "relative_intensity": 9, "raman_active": true, "kinetic_energy": "Sn 73%, O 20%"}, {"frequency_cm-1": 106, "symmetry": "B2 (∥ b)", "relative_intensity": 5, "raman_active": true, "kinetic_energy": "Sn 79%, O 16%"}, {"frequency_cm-1": 135, "symmetry": "A2", "relative_intensity": null, "raman_active": true, "kinetic_energy": "Sn 82%"}, {"frequency_cm-1": 135, "symmetry": "A1 (∥ c)", "relative_intensity": 10, "raman_active": true, "kinetic_energy": "Sn 59%, O 31%"}, {"frequency_cm-1": 136, "symmetry": "B1 (∥ a)", "relative_intensity": 13, "raman_active": true, "kinetic_energy": "Sn 56%, O 34%"}, {"frequency_cm-1": 163, "symmetry": "B1 (∥ a)", "relative_intensity": 0, "raman_active": true, "kinetic_energy": "O 74%, B 26%"}, {"frequency_cm-1": 180, "symmetry": "A2", "relative_intensity": null, "raman_active": true, "kinetic_energy": "O 61%, B 22%, Sn 17%"}, {"frequency_cm-1": 230, "symmetry": "A1 (∥ c)", "relative_intensity": 0, "raman_active": true, "kinetic_energy": "O 94%"}, {"frequency_cm-1": 246, "symmetry": "B2 (∥ b)", "relative_intensity": 1, "raman_active": true, "kinetic_energy": "O 97%"}, {"frequency_cm-1": 262, "symmetry": "A2", "relative_intensity": null, "raman_active": true, "kinetic_energy": "O 90%"}, {"frequency_cm-1": 273, "symmetry": "B1 (∥ a)", "relative_intensity": 0, "raman_active": true, "kinetic_energy": "O 97%"}, {"frequency_cm-1": 283, "symmetry": "B2 (∥ b)", "relative_intensity": 0, "raman_active": true, "kinetic_energy": "O 77%, B 21%"}, {"frequency_cm-1": 299, "symmetry": "B2 (∥ b)", "relative_intensity": 0, "raman_active": true, "kinetic_energy": "O 80%, B 18%"}, {"frequency_cm-1": 299, "symmetry": "A1 (∥ c)", "relative_intensity": 0, "raman_active": true, "kinetic_energy": "O 85%"}, {"frequency_cm-1": 327, "symmetry": "A2", "relative_intensity": null, "raman_active": true, "kinetic_energy": "O 91%"}, {"frequency_cm-1": 353, "symmetry": "A1 (∥ c)", "relative_intensity": 1, "raman_active": true, "kinetic_energy": "O 93%"}, {"frequency_cm-1": 403, "symmetry": "A2", "relative_intensity": null, "raman_active": true, "kinetic_energy": "O 92%"}, {"frequency_cm-1": 422, "symmetry": "A1 (∥ c)", "relative_intensity": 0, "raman_active": true, "kinetic_energy": "O 96%"}, {"frequency_cm-1": 427, "symmetry": "B1 (∥ a)", "relative_intensity": 2, "raman_active": true, "kinetic_energy": "O 78%, B 22%"}, {"frequency_cm-1": 437, "symmetry": "B2 (∥ b)", "relative_intensity": 0, "raman_active": true, "kinetic_energy": "O 90%"}, {"frequency_cm-1": 482, "symmetry": "A2", "relative_intensity": null, "raman_active": true, "kinetic_energy": "O 56%, B 44%"}, {"frequency_cm-1": 495, "symmetry": "A1 (∥ c)", "relative_intensity": 0, "raman_active": true, "kinetic_energy": "O 83%, B 17%"}, {"frequency_cm-1": 495, "symmetry": "B1 (∥ a)", "relative_intensity": 0, "raman_active": true, "kinetic_energy": "O 95%"}, {"frequency_cm-1": 500, "symmetry": "B2 (∥ b)", "relative_intensity": 1, "raman_active": true, "kinetic_energy": "O 94%"}, {"frequency_cm-1": 523, "symmetry": "A2", "relative_intensity": null, "raman_active": true, "kinetic_energy": "O 70%, B 30%"}, {"frequency_cm-1": 545, "symmetry": "B2 (∥ b)", "relative_intensity": 4, "raman_active": true, "kinetic_energy": "O 91%"}, {"frequency_cm-1": 558, "symmetry": "A1 (∥ c)", "relative_intensity": 0, "raman_active": true, "kinetic_energy": "O 79%, B 21%"}, {"frequency_cm-1": 605, "symmetry": "A2", "relative_intensity": null, "raman_active": true, "kinetic_energy": "O 65%, B 35%"}, {"frequency_cm-1": 608, "symmetry": "B1 (∥ a)", "relative_intensity": 1, "raman_active": true, "kinetic_energy": "O 82%, B 18%"}, {"frequency_cm-1": 611, "symmetry": "B2 (∥ b)", "relative_intensity": 5, "raman_active": true, "kinetic_energy": "O 87%"}, {"frequency_cm-1": 614, "symmetry": "B1 (∥ a)", "relative_intensity": 11, "raman_active": true, "kinetic_energy": "B 62%, O 38%", "motion": "stretches B–O"}, {"frequency_cm-1": 619, "symmetry": "A1 (∥ c)", "relative_intensity": 0, "raman_active": true, "kinetic_energy": "O 65%, B 35%"}, {"frequency_cm-1": 625, "symmetry": "A2", "relative_intensity": null, "raman_active": true, "kinetic_energy": "B 66%, O 34%", "motion": "stretches B–O"}, {"frequency_cm-1": 631, "symmetry": "A1 (∥ c)", "relative_intensity": 19, "raman_active": true, "kinetic_energy": "O 62%, B 38%"}, {"frequency_cm-1": 653, "symmetry": "B1 (∥ a)", "relative_intensity": 13, "raman_active": true, "kinetic_energy": "O 67%, B 33%"}, {"frequency_cm-1": 700, "symmetry": "A1 (∥ c)", "relative_intensity": 0, "raman_active": true, "kinetic_energy": "B 51%, O 49%"}, {"frequency_cm-1": 708, "symmetry": "B2 (∥ b)", "relative_intensity": 36, "raman_active": true, "kinetic_energy": "B 52%, O 48%"}, {"frequency_cm-1": 712, "symmetry": "A2", "relative_intensity": null, "raman_active": true, "kinetic_energy": "O 54%, B 46%", "motion": "stretches B–O"}, {"frequency_cm-1": 720, "symmetry": "A1 (∥ c)", "relative_intensity": 100, "raman_active": true, "kinetic_energy": "O 55%, B 45%", "motion": "stretches B–O"}, {"frequency_cm-1": 737, "symmetry": "A2", "relative_intensity": null, "raman_active": true, "kinetic_energy": "O 82%, B 17%"}, {"frequency_cm-1": 773, "symmetry": "B1 (∥ a)", "relative_intensity": 29, "raman_active": true, "kinetic_energy": "O 85%", "motion": "stretches B–O"}, {"frequency_cm-1": 788, "symmetry": "B1 (∥ a)", "relative_intensity": 0, "raman_active": true, "kinetic_energy": "O 52%, B 48%", "motion": "stretches B–O"}, {"frequency_cm-1": 789, "symmetry": "B2 (∥ b)", "relative_intensity": 67, "raman_active": true, "kinetic_energy": "B 50%, O 50%", "motion": "stretches B–O"}, {"frequency_cm-1": 798, "symmetry": "A2", "relative_intensity": null, "raman_active": true, "kinetic_energy": "O 84%, B 16%"}, {"frequency_cm-1": 801, "symmetry": "B2 (∥ b)", "relative_intensity": 6, "raman_active": true, "kinetic_energy": "O 94%", "motion": "stretches B–O"}, {"frequency_cm-1": 809, "symmetry": "A1 (∥ c)", "relative_intensity": 7, "raman_active": true, "kinetic_energy": "O 89%"}, {"frequency_cm-1": 865, "symmetry": "A1 (∥ c)", "relative_intensity": 0, "raman_active": true, "kinetic_energy": "O 52%, B 48%"}, {"frequency_cm-1": 872, "symmetry": "B2 (∥ b)", "relative_intensity": 12, "raman_active": true, "kinetic_energy": "O 61%, B 39%", "motion": "stretches B–O"}, {"frequency_cm-1": 874, "symmetry": "B1 (∥ a)", "relative_intensity": 56, "raman_active": true, "kinetic_energy": "O 67%, B 32%", "motion": "stretches B–O"}, {"frequency_cm-1": 905, "symmetry": "B1 (∥ a)", "relative_intensity": 5, "raman_active": true, "kinetic_energy": "B 79%, O 21%", "motion": "stretches B–O"}, {"frequency_cm-1": 934, "symmetry": "B2 (∥ b)", "relative_intensity": 33, "raman_active": true, "kinetic_energy": "B 80%, O 20%", "motion": "stretches B–O"}, {"frequency_cm-1": 934, "symmetry": "A2", "relative_intensity": null, "raman_active": true, "kinetic_energy": "B 67%, O 33%", "motion": "stretches B–O"}, {"frequency_cm-1": 946, "symmetry": "B1 (∥ a)", "relative_intensity": 49, "raman_active": true, "kinetic_energy": "O 55%, B 45%", "motion": "stretches B–O"}, {"frequency_cm-1": 949, "symmetry": "B2 (∥ b)", "relative_intensity": 4, "raman_active": true, "kinetic_energy": "B 62%, O 38%", "motion": "stretches B–O"}, {"frequency_cm-1": 982, "symmetry": "B1 (∥ a)", "relative_intensity": 7, "raman_active": true, "kinetic_energy": "B 62%, O 38%", "motion": "stretches B–O"}, {"frequency_cm-1": 1004, "symmetry": "A1 (∥ c)", "relative_intensity": 0, "raman_active": true, "kinetic_energy": "B 91%", "motion": "stretches B–O"}, {"frequency_cm-1": 1007, "symmetry": "A2", "relative_intensity": null, "raman_active": true, "kinetic_energy": "O 63%, B 37%", "motion": "stretches B–O"}, {"frequency_cm-1": 1021, "symmetry": "A1 (∥ c)", "relative_intensity": 47, "raman_active": true, "kinetic_energy": "B 56%, O 44%", "motion": "stretches B–O"}, {"frequency_cm-1": 1021, "symmetry": "A2", "relative_intensity": null, "raman_active": true, "kinetic_energy": "B 57%, O 43%", "motion": "stretches B–O"}, {"frequency_cm-1": 1026, "symmetry": "B2 (∥ b)", "relative_intensity": 33, "raman_active": true, "kinetic_energy": "B 71%, O 29%", "motion": "stretches B–O"}, {"frequency_cm-1": 1079, "symmetry": "A2", "relative_intensity": null, "raman_active": true, "kinetic_energy": "B 82%, O 18%", "motion": "stretches B–O"}, {"frequency_cm-1": 1085, "symmetry": "A1 (∥ c)", "relative_intensity": 21, "raman_active": true, "kinetic_energy": "B 82%, O 18%", "motion": "stretches B–O"}, {"frequency_cm-1": 1101, "symmetry": "B1 (∥ a)", "relative_intensity": 0, "raman_active": true, "kinetic_energy": "B 63%, O 37%", "motion": "stretches B–O"}, {"frequency_cm-1": 1102, "symmetry": "B2 (∥ b)", "relative_intensity": 23, "raman_active": true, "kinetic_energy": "B 67%, O 33%", "motion": "stretches B–O"}, {"frequency_cm-1": 1138, "symmetry": "A2", "relative_intensity": null, "raman_active": true, "kinetic_energy": "O 51%, B 49%", "motion": "stretches B–O"}, {"frequency_cm-1": 1155, "symmetry": "A1 (∥ c)", "relative_intensity": 34, "raman_active": true, "kinetic_energy": "O 54%, B 46%", "motion": "stretches B–O"}, {"frequency_cm-1": 1191, "symmetry": "B1 (∥ a)", "relative_intensity": 85, "raman_active": true, "kinetic_energy": "B 61%, O 39%", "motion": "stretches B–O"}, {"frequency_cm-1": 1335, "symmetry": "B2 (∥ b)", "relative_intensity": 0, "raman_active": true, "kinetic_energy": "B 66%, O 34%", "motion": "stretches B–O"}]}, "ground_state": {"method": "r²SCAN", "program": "dft", "energy_above_hull_meV_per_atom": 0, "magnetic_order": "none"}, "notes_on_the_results": {"notes": ["The second strongest line, at 1191 cm⁻¹, is 85% as strong as the strongest, so a small error could make them change places.", "The Born charges, as means over directions and each element's atoms, are 3.54 for Sn, 2.65 for B and −2.02 for O. A line's dipole needn't follow from the mean Born charges, since their principal values run from 2.17 to 3.22 for B and from −2.64 to −1.26 for O."]}, "run_times": {"this_property": ["r²SCAN DFPT Γ-point phonons, permittivity and Born charges with their ground state (24 atoms, 60 k-points, further k-points of its own for the field's response): 56 s on 16 vCPUs (AMD EPYC)."]}}